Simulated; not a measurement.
{"formula": "Ti2CBi", "space_group": "Pmmn", "property": "relaxed structure and formation energy", "method": {"name": "r²SCAN+rVV10", "program": "our DFT code", "known_error": "On layered crystals in our tests, it missed measured formation enthalpies by 0.08 eV per atom and volumes by 1.9% on average. Its competing phases and elements may have used one too. Put on one zero, their energies agreed within 0.13 meV per atom in nine of ten, but about one magnetic run in fifty ended in another state."}, "notes": ["A learned potential took the relaxation's first steps, and DFT finished it. No distortion of lower symmetry was looked for, except any that an order of spins or orbitals brings, so the crystal may be unstable against one.", "The hull is built from a list of measured and predicted phases of these elements, in the same method. Most of those were relaxed by a learned potential and then loosely by DFT, which in a few left the potential's cell as it was.", "In our tests the cohesive energies of 22 transition metals missed by 0.4 eV per atom on average, and a compound carries its elements' errors in proportion.", "Without spin–orbit coupling, which lowers free atoms of Tl, Pb, Bi and Po, the cohesive energy is too high.", "The states at the Fermi level are averaged over about 0.1 eV.", "A label such as Ti1 counts that element's sites, in the structure's order."], "caution": "Some of these results are doubtful; see the notes after them.", "structure": {"origin_choice": 2, "cell": {"a": 3.12, "b": 4.242, "c": 10.633}, "sites": [["Ti", "2a", 0.25, 0.25, 0.0589], ["Ti", "2a", 0.25, 0.25, 0.7904], ["C", "2b", 0.25, 0.75, 0.0773], ["Bi", "2a", 0.25, 0.25, 0.353]], "relaxed_in": "r²SCAN+rVV10", "before_relaxation": {"source": "a guess, made by putting other elements into another crystal's structure, and relaxing or resizing it with learned potentials", "space_group": "P2_1/m", "cell": {"a": 3.132, "b": 4.241, "c": 11.144, "beta": 97.87}, "sites": [["Ti", "2e", 0.1524, 0.25, 0.2985], ["Ti", "2e", 0.2773, 0.25, 0.5567], ["C", "2e", 0.7144, 0.25, 0.4267], ["Bi", "2e", 0.4154, 0.25, 0.8397]]}}, "values": {"formation_energy_eV_per_atom": -0.69, "energy_above_hull_meV_per_atom": 0, "cohesive_energy_eV_per_atom": 5.71, "band_gap_eV": 0.0, "states_at_fermi_level_per_eV_per_atom": 0.36, "unenhanced_sommerfeld_coefficient_mJ_per_K2_per_mol_of_atoms": 0.84, "density_g_per_cm3": 7.47, "volume_Å3_per_atom": 17.59, "magnetic_order": "none", "formation_energy_with_spin_orbit_eV_per_atom": -0.678, "band_gap_with_spin_orbit_eV": 0.0, "states_at_fermi_level_with_spin_orbit_per_eV_per_atom": 0.38, "dimensions_of_bonding": 2, "is_polar": false, "nearest_neighbours_Å": {"Ti–C": 2.1, "Ti–Bi": 3.04}, "neighbours": {"Ti1": "4 C at 2.13 Å, 11 Ti at 2.85 to 3.12 Å and 1 Bi at 3.13 Å", "Ti2": "2 C at 2.10 Å (96° apart), 7 Ti (1 at 2.85, 4 at 3.08 and 2 at 3.12 Å) and 4 Bi at 3.04 Å", "C": "6 Ti (2 at 2.10 and 4 at 2.13 Å) [CTi₆ octahedron, angles 85 to 96°]", "Bi": "5 Ti (4 at 3.04 and 1 at 3.13 Å) and 2 Bi at 3.12 Å"}, "lowest_mixture_of_other_formulas": [{"formula": "Ti6C5", "space_group": "C2/m", "share_of_atoms": 0.55, "formation_energy_eV_per_atom": -1.009, "structure_is_from": "Alexandria"}, {"formula": "Ti8Bi9", "space_group": "P4/nmm", "share_of_atoms": 0.364, "formation_energy_eV_per_atom": -0.258, "structure_is_from": "the Materials Project"}, {"formula": "TiBi2", "space_group": "I4/mcm", "share_of_atoms": 0.086, "formation_energy_eV_per_atom": -0.205, "structure_is_by_analogy": true}], "energy_above_that_mixture_meV_per_atom": -23}, "notes_on_the_results": {"notes": ["The values with spin–orbit coupling rest on a further run, with no atom moved. All the others leave it out. In our tests on six compounds, our DFT code and VASP differed by 0.01 eV per atom on average in the coupling's effect on the formation energy. The coupling's change in the states at the Fermi level is only rough, above all near a band's edge, since its tetrahedra aren't corrected for the bands' curvature.", "The crystal's relaxation moved far from the starting structure.", "The crystal's relaxation began in space group P2_1/m with 8 atoms in the primitive cell, and ended within 0.03 Å of the higher symmetry of space group Pmmn.", "Through its 4 C, Ti1 shares edges with 5 Ti, and corners with 10 Ti (Ti–C–Ti 94 to 179°). Through its 2 C, Ti2 shares an edge with 1 Ti, and corners with 8 Ti (Ti–C–Ti 94 to 179°). That count leaves out Bi.", "The strongest bonds, judged by their lengths, form layers, and the shortest contact between those is Bi–Bi at 4.09 Å.", "The formation energy is relative to ω-Ti (lower in r²SCAN+rVV10 than its usual form), graphite and rhombohedral Bi.", "Another structure of this formula, one built by analogy with a form of Ti₂AuC, in space group P2_1/m, lies 3 meV per atom above the crystal, which counts as a tie, and has nearly the same volume.", "No lower state came from starting with parallel spins."]}, "run_times": {"relaxation_and_ground_state": ["The learned potential PET-MAD, first guess at the structure, which DFT may not use (8 atoms): 13 s on 4 vCPUs (Intel Xeon).", "Our DFT code, r²SCAN+rVV10 single point, 2 runs (8 atoms): 8 s (252 k-points, light settings) and 15 s (60 k-points, spin-polarised) on 4 vCPUs (AMD EPYC).", "Our DFT code, r²SCAN+rVV10 single point, 2 runs (8 atoms, 252 k-points, spin-polarised, light settings): 9 s each on 16 vCPUs (AMD EPYC).", "Our DFT code, r²SCAN+rVV10 relaxation, 3 runs (8 atoms): from 16 s (252 k-points, 11 steps) to 22 s (648 k-points, 5 steps) on 16 vCPUs (AMD EPYC), summing to 54 s.", "Our DFT code, r²SCAN+rVV10 single point with band energies (8 atoms, 336 k-points, bands at 427 k-points): 14 s on 16 vCPUs (AMD EPYC).", "Our DFT code, r²SCAN+rVV10 single point with density of states (8 atoms, 120 k-points, 960-point k-mesh for the density of states): 8 s on 16 vCPUs (AMD EPYC).", "Our DFT code, r²SCAN+rVV10+SOC single point with density of states (8 atoms, 120 k-points, 960-point k-mesh for the density of states): 22 s on 16 vCPUs (AMD EPYC).", "Together these used 33 vCPU-minutes."]}}